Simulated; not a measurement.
{"material": "amorphous SiO₂/largely crystalline HfO₂ with an oxide layer of 75% Sc and 25% Gd", "family": "dipole layers between amorphous silica and largely crystalline hafnia", "design": {"dopant": "Sc", "codopant": "Gd", "share": 25}, "added_cations_1e14_per_cm2": {"Gd": 1.81, "Sc": 5.44}, "method": "Learned potentials made this structure. NEP89 quenched the two films, and PET-MAD relaxed them, and then, with every mass set to 25 u, melted the middle of the stack at 5000 K, held it at 3200 K for 4.5 ps, cooled it to 1400 K in 9 ps and then to 100 K, and relaxed it. r²SCAN in VASP at 420 eV (PAW, Γ point, dipole correction) then relaxed it for up to 12 steps, towards 0.12 eV/Å. Atoms tagged 0 stayed where the potentials put them, and those tagged 2 moved as one body. A threshold shift is the vacuum step of a blank, which is the same stack with a layer of HfO₂, less this stack's. The learned potential is poor for open 4f shells, so it melted Y in place of Gd, and only the DFT relaxation tells the two apart. There Gd is trivalent, with its 4f electrons held in the core, so their levels are left out of the gap. Our DFT code has no PAW file of Eu, Gd or Yb with 4f in the core, so VASP calculated these cells. The undoped ones are our DFT code's.", "check_against_measurements": "This method missed its check: for six elements, differences between mean shifts were 0.32 V off, where 0.25 was allowed and predicting no change gives 0.44. That supports a large change's direction, and not its size. The other quantities are unchecked. Measured with Gd alone, in other stacks: about −0.35 V from a cap of unknown dose, though +0.11 V without the gate's silicon overlayer (Caraveo-Frescas et al., Applied Physics Letters, 2012). Measured with Sc alone, in other stacks: −0.05 V for a whole film of its oxide, with fixed charge taken out (Adachi et al., ECS Transactions 11(4), 157, 2007).", "limits": "There is no silicon channel, gate metal or fixed charge, and the layer was put at the interface by hand. The potentials have no explicit long-range electrostatics. PET-MAD's energies favour large dipoles more than r²SCAN's do, so it probably exaggerates differences between layers. The slab's free faces can set its gap. The melt's height is fixed by an assumed volume for each oxide, which the added thickness mostly repeats.", "note": "This is one small glass. Its step scatters from glass to glass by 0.6 to 1.2 V, depending on the layer, so only the mean of many is a prediction. A state's shares are of its weight inside VASP's PAW spheres, and another division would give other shares.", "zero_of_the_shifts": "The blank only adds HfO₂ to HfO₂, which should shift nothing, yet its vacuum step lies 0.26 ± 0.05 V from that of the stack with no layer, for an unknown cause. So the zero of these shifts is unsure by about that much, and those from the blank were mostly more negative than the measured ones.", "threshold_shift_of_all_cells_V": {"mean": -0.302, "standard_error": 0.073, "cells": 128, "mean_from_the_stack_with_no_layer": -0.037}, "r2SCAN": {"vacuum_step_hafnia_less_silica_eV": -0.926, "slab_gap_eV": 3.966, "highest_filled_state_shares": {"O": 0.96, "Si": 0.0, "Hf": 0.02, "Sc": 0.01, "Gd": 0.0}, "lowest_empty_state_shares": {"O": 0.16, "Si": 0.0, "Hf": 0.59, "Sc": 0.22, "Gd": 0.03}, "threshold_shift_V": -0.776, "largest_force_left_eV_per_angstrom": 0.25, "dopants": {"Gd": {"effective_coordination_number": 5.07, "oxygen_bond_angstrom": 2.28, "share_of_its_oxygens_on_Si": 0.6, "share_of_its_oxygens_on_Hf": 0.4}, "Sc": {"effective_coordination_number": 5.29, "oxygen_bond_angstrom": 2.101, "share_of_its_oxygens_on_Si": 0.28, "share_of_its_oxygens_on_Hf": 0.76}}, "Si_O_Si_bridges": 42, "oxygens_on_one_Si": 12, "O_O_bonds": 0}, "structure_from_the_learned_potentials": {"cell_angstrom": [10.5, 10.5, 29.0], "elements": "O O O O O Si Si Si Si O Si Si O O O O O O O O Si Si O O Si Si O O O O Si O O Si Si O O Si O O Si Si Si Si O Si O O O O O O Si Si O O O Si O O O O O Si O O O O O Si O O Hf O Hf Hf Hf Hf O O O O O O O O O O O Hf O O O O O O O O O O O O O O Hf Hf Hf O O O O O Hf Hf Hf O O O O O Hf Hf Hf Hf Hf Hf O Hf O Hf Hf O O O O O Hf Hf O O Hf O O O O O O Sc O Sc O Sc O Gd O Sc O O O O Sc Gd O Sc", "tags": "01101001111001001110010101100011110000111111101110000111000000000011100122111121112121122122212112121221121221212121121212212222112211112122211211111111111111111111", "positions_angstrom": [[1.5, 6.109, 8.691], [7.349, 4.202, 12.863], [9.795, 10.207, 12.247], [9.453, 1.032, 5.364], [10.159, 7.644, 12.6], [4.208, 8.184, 6.369], [9.647, 2.476, 6.159], [9.382, 6.55, 11.745], [10.064, 9.06, 13.36], [3.472, 9.444, 10.433], [7.339, 3.981, 9.623], [3.072, 6.487, 8.558], [7.533, 4.379, 8.06], [1.328, 1.482, 17.98], [8.498, 3.562, 5.746], [2.8, 2.696, 7.683], [2.282, 1.571, 9.987], [9.907, 2.315, 12.094], [6.83, 5.238, 17.991], [9.347, 2.106, 7.722], [7.524, 4.675, 6.474], [9.991, 3.74, 11.255], [7.769, 8.031, 7.803], [3.504, 3.859, 11.003], [6.704, 9.218, 7.833], [0.312, 7.147, 9.047], [9.917, 5.062, 12.193], [3.265, 4.152, 5.599], [8.193, 6.123, 6.09], [9.105, 8.671, 5.563], [2.328, 2.803, 11.054], [7.533, 6.572, 15.886], [9.221, 0.691, 9.893], [6.246, 1.804, 11.458], [9.963, 10.041, 5.876], [0.976, 9.902, 5.356], [5.645, 8.907, 6.648], [2.952, 1.328, 8.548], [4.624, 2.479, 15.177], [2.282, 2.095, 12.556], [6.755, 5.443, 12.038], [2.555, 8.162, 10.711], [9.142, 0.947, 11.502], [6.776, 5.179, 16.345], [9.706, 6.672, 10.138], [2.338, 2.895, 6.127], [7.637, 1.177, 11.988], [3.457, 6.845, 10.101], [6.595, 5.17, 10.422], [3.351, 7.867, 7.722], [0.69, 3.065, 5.994], [9.98, 10.101, 7.498], [4.397, 5.188, 6.237], [4.813, 10.156, 9.922], [5.899, 9.157, 9.26], [5.321, 5.655, 12.792], [5.934, 4.643, 6.034], [2.359, 10.478, 5.971], [3.961, 5.355, 7.805], [3.424, 9.337, 5.549], [2.252, 0.192, 7.603], [2.692, 1.472, 5.377], [4.458, 0.77, 8.812], [8.807, 7.499, 6.696], [10.143, 7.243, 7.559], [4.354, 6.725, 5.622], [1.18, 8.329, 9.805], [8.868, 3.753, 10.127], [6.527, 2.625, 10.069], [9.003, 0.622, 8.279], [7.481, 0.161, 7.85], [2.413, 7.676, 12.205], [3.979, 4.998, 23.215], [5.129, 3.247, 23.64], [8.159, 8.481, 19.551], [7.986, 1.549, 19.505], [0.22, 6.767, 17.997], [2.644, 9.349, 14.943], [10.379, 3.257, 23.644], [9.394, 10.164, 19.832], [3.99, 6.487, 19.636], [3.584, 3.382, 18.465], [2.687, 3.255, 23.591], [9.335, 3.074, 19.336], [5.449, 4.998, 21.826], [1.567, 3.311, 20.027], [6.782, 6.851, 20.051], [5.448, 8.5, 21.823], [10.375, 10.256, 23.639], [3.343, 2.283, 16.678], [7.934, 10.254, 23.589], [7.976, 8.504, 21.632], [5.45, 1.502, 21.821], [9.451, 8.636, 17.621], [2.684, 10.252, 23.586], [3.951, 0.829, 17.916], [9.796, 4.918, 17.869], [2.728, 1.507, 21.631], [1.674, 3.549, 16.287], [2.726, 8.506, 21.627], [6.734, 1.635, 17.926], [5.126, 10.25, 23.636], [5.124, 6.748, 23.639], [1.421, 6.728, 19.933], [2.789, 8.302, 19.489], [1.314, 10.257, 22.113], [2.721, 4.927, 19.455], [7.977, 5.003, 21.634], [10.375, 6.753, 23.64], [4.399, 8.708, 18.431], [7.932, 6.757, 23.589], [7.802, 6.706, 12.058], [6.568, 3.251, 22.114], [10.442, 2.979, 17.495], [1.318, 3.257, 22.115], [2.06, 4.758, 13.918], [5.429, 2.441, 12.702], [7.979, 1.506, 21.633], [6.759, 10.248, 19.885], [7.936, 3.254, 23.591], [2.062, 5.805, 15.668], [3.977, 8.5, 23.212], [9.227, 8.503, 23.217], [8.248, 4.852, 19.459], [6.564, 6.75, 22.115], [9.23, 5.003, 23.218], [2.683, 6.755, 23.582], [3.982, 1.5, 23.215], [9.244, 6.769, 19.492], [8.025, 8.491, 16.14], [6.565, 10.252, 22.114], [0.198, 8.506, 21.827], [6.894, 8.396, 17.948], [6.946, 3.286, 20.06], [1.454, 8.599, 17.961], [1.757, 10.22, 19.929], [9.231, 1.506, 23.218], [0.252, 10.242, 18.412], [0.2, 1.509, 21.828], [2.728, 5.0, 21.629], [1.312, 6.754, 22.111], [7.279, 3.719, 15.753], [2.396, 1.064, 15.24], [0.198, 5.004, 21.825], [0.964, 9.429, 14.045], [9.742, 2.519, 15.677], [3.051, 7.472, 15.368], [5.748, 10.283, 17.987], [5.33, 0.484, 11.197], [2.706, 1.67, 19.521], [0.352, 6.619, 15.976], [7.794, 1.665, 16.261], [2.062, 5.744, 17.73], [0.956, 2.756, 14.28], [8.932, 9.05, 14.494], [3.928, 1.333, 13.577], [6.971, 10.246, 16.15], [9.259, 1.131, 17.708], [0.996, 3.704, 10.714], [4.053, 9.928, 13.832], [5.829, 3.93, 14.172], [3.245, 5.634, 12.21], [5.253, 5.231, 15.788], [5.554, 6.924, 18.526]]}, "structure_after_r2SCAN": {"cell_angstrom": [10.5, 10.5, 29.0], "elements": "O O O O O Si Si Si Si O Si Si O O O O O O O O Si Si O O Si Si O O O O Si O O Si Si O O Si O O Si Si Si Si O Si O O O O O O Si Si O O O Si O O O O O Si O O O O O Si O O Hf O Hf Hf Hf Hf O O O O O O O O O O O Hf O O O O O O O O O O O O O O Hf Hf Hf O O O O O Hf Hf Hf O O O O O Hf Hf Hf Hf Hf Hf O Hf O Hf Hf O O O O O Hf Hf O O Hf O O O O O O Sc O Sc O Sc O Gd O Sc O O O O Sc Gd O Sc", "tags": "01101001111001001110010101100011110000111111101110000111000000000011100122111121112121122122212112121221121221212121121212212222112211112122211211111111111111111111", "positions_angstrom": [[1.5, 6.109, 8.691], [7.47, 4.261, 12.823], [10.082, 10.328, 12.22], [9.453, 1.032, 5.364], [10.217, 7.746, 12.57], [4.208, 8.184, 6.369], [9.647, 2.476, 6.159], [9.43, 6.648, 11.741], [10.24, 9.156, 13.336], [3.519, 9.485, 10.48], [7.472, 4.014, 9.628], [3.072, 6.487, 8.558], [7.533, 4.379, 8.06], [1.5, 1.494, 17.832], [8.498, 3.562, 5.746], [2.8, 2.696, 7.683], [2.239, 1.593, 9.959], [10.01, 2.396, 12.01], [7.106, 5.274, 17.877], [9.347, 2.106, 7.722], [7.524, 4.675, 6.474], [10.12, 3.852, 11.232], [7.769, 8.031, 7.803], [3.694, 3.809, 10.865], [6.704, 9.218, 7.833], [0.336, 7.185, 9.031], [9.988, 5.165, 12.167], [3.265, 4.152, 5.599], [8.193, 6.123, 6.09], [9.105, 8.671, 5.563], [2.47, 2.816, 11.012], [7.833, 6.593, 15.762], [9.262, 0.692, 9.881], [6.407, 1.795, 11.469], [9.963, 10.041, 5.876], [0.976, 9.902, 5.356], [5.645, 8.907, 6.648], [2.952, 1.328, 8.548], [4.718, 2.557, 15.116], [2.484, 2.082, 12.489], [6.844, 5.498, 12.018], [2.587, 8.201, 10.696], [9.283, 0.989, 11.483], [7.045, 5.227, 16.238], [9.728, 6.768, 10.133], [2.338, 2.895, 6.127], [7.782, 1.137, 12.024], [3.493, 6.884, 10.072], [6.714, 5.205, 10.407], [3.351, 7.867, 7.722], [0.69, 3.065, 5.994], [9.98, 10.101, 7.498], [4.397, 5.188, 6.237], [4.856, 10.174, 9.931], [5.905, 9.147, 9.258], [5.395, 5.666, 12.751], [5.934, 4.643, 6.034], [2.359, 10.478, 5.971], [3.961, 5.355, 7.805], [3.424, 9.337, 5.549], [2.252, 0.192, 7.603], [2.692, 1.472, 5.377], [4.458, 0.77, 8.812], [8.807, 7.499, 6.696], [10.143, 7.243, 7.559], [4.354, 6.725, 5.622], [1.237, 8.366, 9.754], [9.043, 3.872, 10.054], [6.739, 2.624, 10.099], [9.003, 0.622, 8.279], [7.481, 0.161, 7.85], [2.435, 7.677, 12.173], [4.157, 5.02, 23.052], [5.307, 3.269, 23.476], [8.303, 8.502, 19.405], [8.159, 1.561, 19.362], [0.358, 6.805, 17.868], [2.807, 9.328, 14.98], [10.557, 3.278, 23.48], [9.56, 10.169, 19.695], [4.128, 6.5, 19.446], [3.723, 3.425, 18.324], [2.865, 3.276, 23.427], [9.505, 3.069, 19.199], [5.627, 5.02, 21.662], [1.716, 3.333, 19.869], [6.925, 6.909, 19.902], [5.626, 8.522, 21.66], [10.553, 10.278, 23.475], [3.443, 2.297, 16.587], [8.111, 10.276, 23.426], [8.153, 8.526, 21.468], [5.628, 1.523, 21.657], [9.608, 8.674, 17.484], [2.862, 10.273, 23.423], [4.116, 0.857, 17.81], [10.015, 4.929, 17.789], [2.906, 1.528, 21.468], [1.812, 3.579, 16.184], [2.904, 8.527, 21.463], [6.916, 1.655, 17.795], [5.304, 10.272, 23.473], [5.302, 6.77, 23.475], [1.577, 6.767, 19.78], [2.95, 8.317, 19.334], [1.492, 10.278, 21.95], [2.858, 4.956, 19.304], [8.155, 5.024, 21.471], [10.553, 6.775, 23.476], [4.557, 8.727, 18.289], [8.11, 6.779, 23.426], [7.85, 6.79, 12.054], [6.746, 3.272, 21.95], [10.614, 2.987, 17.399], [1.496, 3.279, 21.952], [2.174, 4.742, 13.83], [5.591, 2.442, 12.7], [8.157, 1.528, 21.469], [6.923, 10.267, 19.741], [8.114, 3.276, 23.427], [2.142, 5.815, 15.56], [4.155, 8.521, 23.049], [9.405, 8.525, 23.054], [8.462, 4.857, 19.34], [6.742, 6.772, 21.951], [9.408, 5.025, 23.055], [2.861, 6.777, 23.419], [4.16, 1.522, 23.051], [9.395, 6.805, 19.342], [8.18, 8.531, 16.022], [6.743, 10.274, 21.95], [0.376, 8.527, 21.664], [7.053, 8.412, 17.788], [7.134, 3.306, 19.908], [1.634, 8.636, 17.789], [1.911, 10.229, 19.778], [9.409, 1.527, 23.055], [0.407, 10.258, 18.279], [0.378, 1.531, 21.664], [2.906, 5.022, 21.466], [1.49, 6.776, 21.947], [7.451, 3.74, 15.65], [2.55, 1.061, 15.157], [0.376, 5.026, 21.662], [1.131, 9.417, 14.082], [9.891, 2.54, 15.591], [3.197, 7.435, 15.277], [5.912, 10.309, 17.844], [5.461, 0.502, 11.167], [2.889, 1.671, 19.384], [0.459, 6.665, 15.855], [7.974, 1.657, 16.125], [2.186, 5.773, 17.588], [1.08, 2.752, 14.163], [9.072, 9.237, 14.427], [4.091, 1.3, 13.547], [7.092, 10.269, 16.025], [9.436, 1.135, 17.591], [1.18, 3.839, 10.833], [4.209, 9.882, 13.852], [5.945, 3.984, 14.149], [3.312, 5.616, 12.105], [5.504, 5.356, 15.749], [5.71, 6.926, 18.344]]}, "run_times": ["melt and quench of 2 cells with the learned potential PET-MAD, 64 runs (164 atoms): 2,049 to 6,253 s each on 4 vCPUs (AMD EPYC, Intel Xeon).", "r²SCAN relaxation in VASP, 128 runs (164 atoms): 1,185 to 4,456 s each on 16 vCPUs (AMD EPYC, Intel Xeon).", "HSE06 single point in VASP, 4 runs (164 atoms): 1,251 to 1,996 s each on 16 vCPUs (AMD EPYC, Intel Xeon)."]}